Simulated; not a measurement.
{"fragment": "C", "formula": "C", "covered_by": "CO*, 12 in the cell, or 9.6 a nm²", "face": "tetragonal WSi₂(112)", "about": "Part of a network of reactions for the thermal atomic layer deposition of WSi2 on itself. The slab was cut from the crystal at rev-vdW-DF2's lattice (a = 3.226, c = 7.858 Å), and is 8.4 Å thick, with its lowest 57% of atoms held and Si outermost. In rev-vdW-DF2 it had the lowest surface energy of 19 endings of 9 low-index faces that aren't polar, each in its smallest cell, at chemical potentials midway between those of the film's equilibria with its two neighbouring solids. In rev-vdW-DF2's tests of this slab with Cl, CO and an adatom, a finer k-mesh than the energies' moved an energy of adsorption by up to 0.005 eV (0.3%), a wider cell (where the site was the same) by 0.04 eV (2.4%), and more held layers by 0.09 eV (5.5%), where the percentages are of those energies' mean size. Its outer atoms shift off their symmetric places, in patterns that lie within 0.02 eV a cell of one another. The film is taken to be this form of the crystal, though it may grow in another, or be amorphous.", "method": "Plane-wave PAW DFT in our DFT code. rev-vdW-DF2 made the structures and vibrations, from starts that learned potentials proposed, and r²SCAN+rVV10, optB88-vdW and RPBE are single points on those structures. optB88-vdW is close kin to rev-vdW-DF2, so their agreement shows little. RPBE has no dispersion, so it binds large fragments too weakly, to the slab and to each other. A star marks what is adsorbed. Energies are electronic, with no zero-point energy unless they say so. PET-MAD ran with D3 dispersion. The slab is W24Si60, with its lowest 48 atoms held, in a cell of 1.24 nm² by 25 Å, with a dipole correction. Its k-mesh is 2×2 shifted for structures and 3×3 for energies, which are extrapolated from a Gaussian smearing of 0.2 eV. Each energy had a search for lower electronic states. rev-vdW-DF2's also tested for a magnet, and the other methods have spin only where it found one. In a bond or a structure the slab's atoms are marked (s) and the layer's (l), and z is from the slab's highest atom under the layer alone. Atoms count as bonded within 1.22 times the sum of their covalent radii plus 0.1 Å, and hollows of different stacking aren't told apart. Wavenumbers are with the slab held still, so by the reduced mass the stretch of a bond to one of its atoms is too low, by up to about half where that atom is much the lighter. The layer is held still too, so the stretch of a heavy atom's bond to one of its light atoms can be several times too low. The layer's copies are spectators, and whatever the equation names is added to them. Every structure has that same count, which stay whole on the slab but are arranged anew, and its energy is taken against the layer alone, as its own search arranged it, which needn't be the lowest way. What is added can squeeze the spectators into the rest of a small cell, which can cost more than on a wide face at this coverage. Only a metal atom that is added, bare or in a complex, may bond to spectators, and not if one of its ligands is their like. Any other bond to one counts as another species, and so as another step. Whether such a layer would form, or last at a process's temperature, isn't tested here.", "the_layer_alone_in_rev-vdW-DF2": {"copies_by_their_bonds": {"C to 2 Si": 5, "C to 1 W": 3, "C to 1 Si and 1 W": 3, "C to 1 Si": 1}, "it_rebuilds_the_face": "It moves atoms of the slab by up to about 1.7 Å."}, "known_errors": ["Against 9 binding energies of H, O and small molecules on Ru, Rh and Ir, derived from measurements, the mean absolute error was 0.33 eV (29% of the mean size) in rev-vdW-DF2, 0.49 (43%) in r²SCAN+rVV10, 0.33 (29%) in optB88-vdW and 0.29 (25%) in RPBE. In rev-vdW-DF2, all of them were too strong. RPBE's error is mostly that of NH₃ and two alkanes, which it binds too weakly or not at all. In rev-vdW-DF2, 7 differences between them of over 0.2 eV (0.61 on average) were 25% off, and 100% had the right sign. So rev-vdW-DF2 missed our pass mark (0.2 eV and 25%, with differences under 50% off and 85% right in sign). Trends between faces are barely tested. No measured case had a halogen, a precursor or a large ligand, or was on Mo or a compound.", "That check is of clean faces. Among spectators only two values were checked, water's binding among O on Ru and CO's barrier to burning among O on Rh (with 0.44 of a layer, against the measured 0.5), and the mean absolute error was 0.18 eV (20% of the mean size) in rev-vdW-DF2, 0.33 (37%) in r²SCAN+rVV10, 0.18 (21%) in optB88-vdW and 0.27 (30%) in RPBE. These are too few for a pass.", "A lower arrangement may exist. A fragment that is no step's reactant has seldom had such a start.", "Of 161 random states and tops on covered faces, a search twice as long from another seed found one lower by over 0.1 eV for 29 (18%), by 1.12 eV at most, and only a higher one for 25. It found one for 1 of the 2 that had none.", "In 14 random cases with no spin in the narrower cells, VASP's r²SCAN+rVV10 gave the saddles' heights over their two ends within 0.008 eV of this program's on average (1.0% of their mean size), and 0.04 eV at worst."], "search": "The learned potential PET-MAD relaxed 124 starts, and then 96 changes to the lowest. Some were set aside, as it bonded to a spectator (27 starts); two spectators came within bonding distance (25 starts); one of the slab's atoms left its site (19 starts); a spectator rose out of contact with the slab (14 starts); a spectator broke up (2 starts). Another learned potential relaxed the lowest again. DFT relaxed 5 of the proposed structures.", "reaction": "CH4(g) → C* + 2 H2(g)", "its_energy_eV": {"covered": {"r²SCAN+rVV10": 1.72, "optB88-vdW": 1.7, "RPBE": 2.31, "signs": "agree"}, "clean": {"rev-vdW-DF2": 2.14, "r²SCAN+rVV10": 2.36, "optB88-vdW": 2.09, "RPBE": 2.46}}, "rise_from_the_clean_face_eV": {"r²SCAN+rVV10": -0.64, "optB88-vdW": -0.39, "RPBE": -0.15, "signs": "agree"}, "in_rev-vdW-DF2": {"bonded": "C to 3 Si", "bonded_on_the_clean_face": "C to 2 Si and 1 W", "bonds_to_the_slab_Å": {"C1–Si(s)": [1.8, 1.86, 1.86]}, "bader_charge_e": -2.43, "work_function_eV": {"the_layer_alone": 6.15, "with_it": 5.8}, "wavenumbers_cm-1": "371 676 760", "to_the_nearest_spectators_Å": ["C1–C(l) 2.75", "C1–C(l) 3.07", "C1–C(l) 3.43"], "structure_Å": "C1 0.00 0.00 0.26; Si(s) -1.11 -1.06 -0.68; Si(s) 1.35 -1.12 -0.33; Si(s) -0.91 1.49 -0.38; C(l) 1.66 2.04 1.05; C(l) -1.69 2.41 1.15; C(l) 3.42 -0.14 0.39"}, "doubts": ["Some of these results are doubtful; see the notes after them."], "notes_on_the_results": {"doubts": ["C*, with the layer, moves an atom of the slab by about 1.63 Å, so it doesn't simply lie on the face as that was cut.", "In rev-vdW-DF2 3 of 5 starts of C* didn't stay as they were. The lowest of those moved an atom of the surface by 2.5 Å, 0.74 eV below the given state, which may be short-lived.", "C* on the clean face moves distant atoms of the slab by up to 0.41 Å, so its energy may include a change of the face itself.", "The layer itself may not last. In rev-vdW-DF2 a structure of it in which one of the slab's atoms left its site lay 1.03 eV lower, and was set aside."]}, "run_times": ["a search for a fragment's layers with the learned potential PET-MAD (140 atoms): 8,206 s on 16 vCPUs (AMD EPYC).", "anneals by molecular dynamics, and relaxations with a learned potential, and not DFT (108 atoms): 87 s on one shared H100.", "relaxations with a learned potential, and not DFT, 2 runs (108 to 109 atoms): 2 to 4 s each on one shared H100.", "rev-vdW-DF2 relaxation of a slab in our DFT code, 10 runs (108 to 109 atoms): 126 to 688 s each on 16 vCPUs (AMD EPYC, Intel Xeon).", "rev-vdW-DF2 single point on a slab in our DFT code, with a search for lower electronic states, 3 runs (108 to 109 atoms): 22 to 622 s each on 16 vCPUs (AMD EPYC, Intel Xeon).", "a search for a fragment's poses with the learned potential PET-MAD (85 atoms): 111 s on 16 vCPUs (AMD EPYC).", "a search for a fragment's poses among spectators with the learned potential PET-MAD (109 atoms): 1,340 s on 16 vCPUs (AMD EPYC).", "r²SCAN+rVV10 single point on a slab in our DFT code, with a search for lower electronic states, 2 runs (108 to 109 atoms): 177 to 312 s each on 16 vCPUs (AMD EPYC, Intel Xeon).", "optB88-vdW single point on a slab in our DFT code, with a search for lower electronic states, 2 runs (108 to 109 atoms): 64 to 188 s each on 16 vCPUs (AMD EPYC, Intel Xeon).", "RPBE single point on a slab in our DFT code, with a search for lower electronic states, 2 runs (108 to 109 atoms): 51 to 53 s each on 16 vCPUs (AMD EPYC).", "rev-vdW-DF2 force constants of an adsorbate by finite differences in our DFT code (109 atoms): 82 s on 16 vCPUs (AMD EPYC)."]}